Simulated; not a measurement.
{"formula": "Na2Pb3Cl8", "space_group": "C2/m", "property": "refractive index and optical absorption", "method": {"name": "r²SCAN+rVV10 by independent particles, moved to HSE06's gap, without excitons, local fields, phonons or spin–orbit coupling", "program": "dft", "known_error": "In our tests on 54 crystals with direct gaps over 1.2 eV, it missed the refractive index measured below the gap by 3% on average, while Abbe numbers were about a quarter too high, and absorption near the edge was often only half the measured."}, "notes": ["If p, d or f levels of Pb form a band edge, spin–orbit coupling mixes them, which can brighten a weak or forbidden transition, though not one that parity forbids, and can shrink the spread between polarisations.", "The onsets share the error of HSE06's gap. In our tests on ten halides of Tl or Pb, HSE06 without spin–orbit coupling missed the measured gap by 0.3 eV on average, either way.", "In our tests on five halides of Tl or Pb, HSE06's gap with the coupling was 0.4 to 1.0 eV narrower than the measured one.", "Coordinates of k are in the reciprocal axes of the conventional cell.", "The remaining notes are on the crystal's structure and ground state.", "Without spin–orbit coupling, the gap in r²SCAN+rVV10 of a halide of Tl or Pb is typically about 10% too narrow.", "With spin–orbit coupling a gap in r²SCAN+rVV10 is usually too narrow, so it needn't be nearer the real one than the gap without."], "caution": "Some of these results are doubtful; see the notes after them.", "values": {"refractive_index_at_long_wavelengths": 1.9, "electronic_permittivity": 3.61, "refractive_index_at_589_nm": 1.96, "refractive_index_at_589_nm_by_polarisation": {"along a": 1.95, "along b": 1.96, "perpendicular to the ab plane": 1.96}, "birefringence_at_long_wavelengths": 0.016, "birefringence_at_589_nm": 0.018, "abbe_number": 23, "onset_of_direct_absorption_at_1_per_μm_eV": 4.49, "onset_above_band_gap_eV": 0.11, "onset_of_direct_absorption_at_10_per_μm_eV": 4.92, "direct_absorption_at_589_nm_per_μm": 0, "efficiency_of_an_ideal_solar_cell_0.5_μm_thick_by_direct_absorption_percent": 0.0}, "structure": {"cell": {"a": 12.776, "b": 8.362, "c": 7.131, "beta": 91.79}, "sites": [["Na", "4i", 0.2843, 0, 0.9933], ["Pb", "2a", 0, 0, 0], ["Pb", "4h", 0, 0.2524, 0.5], ["Cl", "4i", 0.1357, 0, 0.3271], ["Cl", "4i", 0.3875, 0, 0.664], ["Cl", "8j", 0.136, 0.231, 0.8343]], "relaxed_in": "r²SCAN+rVV10", "starting_structure": "a calculated one from the Alexandria database"}, "ground_state": {"method": "r²SCAN+rVV10", "program": "dft", "energy_above_hull_meV_per_atom": 86, "magnetic_order": "none"}, "notes_on_the_results": {"notes": ["Every transition is moved up by 0.57 eV, which makes the least direct gap 4.38 eV, as in HSE06. That is also its band gap.", "The transition across r²SCAN+rVV10's least direct gap, at the zone-boundary point k = (1, 0, 0), is weak: its Kane energy 2|p|²/m is 0.91 eV, as a mean over polarisations. The first transition at that point whose mean Kane energy is 1 eV or more lies 1.12 eV higher.", "Some polarisation reaches 1 per μm at 4.40 eV, and at 4.84 eV all of them do, a spread of 0.44 eV. The first polarisation lies at 4° from a and the last along c, 84° apart.", "Up to 11 eV, the mean ε₂, smoothed by 0.1 eV, has peaks of 9.2 at 6.5 eV and 4.8 at 7.6 eV.", "Spin–orbit coupling, which is left out, narrows the least direct gap by 0.51 eV, and may move the onsets by as much.", "The remaining notes are on the crystal's structure and ground state.", "The crystal's relaxation moved far from the starting structure."]}, "run_times": {"this_property": ["HSE06 single point with band energies (13 atoms, 18 k-points, bands at 5 k-points): 24 s on 16 vCPUs (Intel Xeon).", "r²SCAN+rVV10 single point with independent-particle optics (13 atoms, 48 k-points, 12-point k-mesh for the optics, 126 bands, k·p interpolation between the k-points): 27 s on 4 vCPUs (AMD EPYC).", "r²SCAN+rVV10 single point with independent-particle optics (13 atoms, 48 k-points, 1 k-point for the optics, 33 empty bands): 14 s on 4 vCPUs (AMD EPYC).", "Together these used 9.1 vCPU-minutes."]}}